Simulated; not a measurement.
{"formula": "C6H16CdN2O11", "space_group": "C2/c", "property": "refractive index and optical absorption", "method": {"name": "r²SCAN+rVV10 by independent particles, moved to HSE06's gap, without excitons, local fields, phonons or spin–orbit coupling", "program": "dft", "known_error": "In our tests on 54 crystals with direct gaps over 1.2 eV, it missed the refractive index measured below the gap by 3% on average, while Abbe numbers were about a quarter too high, and absorption near the edge was often only half the measured."}, "notes": ["Local fields would lower the index and the absorption most for light polarised perpendicular to its chains.", "Coordinates of k are in the reciprocal axes of the conventional cell.", "The remaining notes are on the crystal's structure and ground state.", "The gap in r²SCAN+rVV10 is typically 20 to 30% too narrow, by our tests."], "values": {"refractive_index_at_long_wavelengths": 1.6, "electronic_permittivity": 2.56, "refractive_index_at_589_nm": 1.62, "refractive_index_at_589_nm_by_polarisation": {"at 33° from c": 1.58, "at 28° from a": 1.63, "along b": 1.63}, "birefringence_at_long_wavelengths": 0.05, "birefringence_at_589_nm": 0.049, "abbe_number": 51, "onset_of_direct_absorption_at_1_per_μm_eV": 5.36, "onset_above_band_gap_eV": 0.06, "onset_of_direct_absorption_at_10_per_μm_eV": 5.6, "direct_absorption_at_589_nm_per_μm": 0, "efficiency_of_an_ideal_solar_cell_0.5_μm_thick_by_direct_absorption_percent": 0.0}, "structure": {"cell": {"a": 6.875, "b": 7.855, "c": 22.905, "beta": 94.4}, "sites": [["N", "8f", 0.1652, 0.1065, 0.4438], ["H", "8f", 0.0207, 0.1157, 0.4501], ["H", "8f", 0.0803, 0.0487, 0.2268], ["H", "8f", 0.0988, 0.0729, 0.8795], ["H", "8f", 0.1415, 0.4262, 0.9327], ["H", "8f", 0.1522, 0.3026, 0.1875], ["H", "8f", 0.169, 0.403, 0.0829], ["H", "8f", 0.2287, 0.1418, 0.1516], ["H", "8f", 0.2329, 0.428, 0.3942], ["Cd", "4e", 0, 0.6966, 0.25], ["C", "8f", 0.183, 0.4076, 0.6505], ["C", "8f", 0.2045, 0.3072, 0.5221], ["C", "8f", 0.2258, -0.0032, 0.3986], ["O", "4e", 0, 0.9746, 0.25], ["O", "8f", 0.0256, 0.314, 0.5247], ["O", "8f", 0.0929, 0.5008, 0.6852], ["O", "8f", 0.1974, 0.2504, 0.656], ["O", "8f", 0.2109, 0.1862, 0.1914], ["O", "8f", 0.2446, 0.0399, 0.0878]], "relaxed_in": "r²SCAN+rVV10", "starting_structure": "a measured one from the Crystallography Open Database"}, "ground_state": {"method": "r²SCAN+rVV10", "program": "dft", "energy_above_hull_meV_per_atom": 83, "magnetic_order": "none"}, "notes_on_the_results": {"notes": ["Every transition is moved up by 1.25 eV, which makes the least direct gap 5.33 eV, as in HSE06. The band gap in HSE06 is 5.30 eV, and without phonons nothing is absorbed between the two.", "The transition across r²SCAN+rVV10's least direct gap, at the zone-boundary point k = (0.5, 0.5, −0.5), is weak: its Kane energy 2|p|²/m is 0.05 eV, as a mean over polarisations. That is summed over the 2 transitions within about 0.03 eV of the lowest. The first transition at that point whose mean Kane energy is 1 eV or more lies 0.42 eV higher.", "Some polarisation reaches 1 per μm at 5.33 eV, and at 5.62 eV all of them do, a spread of 0.29 eV. The first polarisation lies along b and the last at 39° from a, 90° apart.", "Up to 12 eV, the mean ε₂, smoothed by 0.1 eV, has 5 peaks, of which the lowest in energy and the most prominent are 1.3 at 5.8 eV, 2.2 at 8.4 eV, 1.7 at 9.1 eV and 1.8 at 10.3 eV.", "The onsets share the error of HSE06's gap. In our tests on crystals other than halides to which it gave 4 to 6 eV, HSE06 missed 14 measured band gaps by 0.4 eV on average, nearly always too narrow, and 28 edges of absorption by as much, either way.", "The remaining notes are on the crystal's structure and ground state.", "Its volume ends 7% smaller than in the measured structure from which it began. The calculation leaves out thermal and zero-point expansion."]}, "run_times": {"this_property": ["HSE06 single point with band energies (72 atoms, 15 k-points, bands at 6 k-points): 62 s on 16 vCPUs (AMD EPYC).", "r²SCAN+rVV10 single point with independent-particle optics (72 atoms, 32 k-points, 16-point k-mesh for the optics, 296 bands, k·p interpolation between the k-points): 48 s on 16 vCPUs (AMD EPYC).", "r²SCAN+rVV10 single point with independent-particle optics (72 atoms, 32 k-points, 1 k-point for the optics, 104 empty bands): 33 s on 16 vCPUs (AMD EPYC).", "Together these used 38 vCPU-minutes."]}}